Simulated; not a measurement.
{"formula": "Hf2NiSi2", "space_group": "P4/mbm", "property": "electric field gradients and quadrupole couplings", "method": {"name": "r²SCAN", "program": "our DFT code", "known_error": "In our tests on 74 crystals, 83 quadrupole couplings of various elements lay typically 10% from the measured ones, and within 25% four times in five, though small ones can be far off."}, "notes": ["The gradients are for atoms at rest. Vzz is the tensor's principal value of largest size. A coupling is the size of eQVzz/h, for the isotope's tabulated quadrupole moment Q (Stone, IAEA, INDC(NDS)-0833, 2021).", "Spin–orbit coupling is left out, which can move the gradients at and beside Hf. In our tests it moved some heavy elements' by next to nothing, and Bi's in Bi₂Se₃ by over half.", "The gradient at Ni is less sure than the known error says. In our repeats of gradients over 0.3 × 10²¹ V/m² that passed our other checks, our DFT code's and VASP's sizes differed by over a quarter at 17 of 48 sites of Ni and 12 of 44 of Ir, against 4% of all others."], "caution": "Some of these results are doubtful; see the notes after them.", "values": {"sites": {"Hf": {"Vzz_1e21_V_per_m2": -14.2, "asymmetry": 0.24, "Vzz_axis": "at right angles to c", "isotope": "177Hf", "quadrupole_coupling_size_MHz": 1153, "highest_NQR_line_MHz": 246}, "Ni": {"Vzz_1e21_V_per_m2": -2.72, "asymmetry": 0.0, "isotope": "61Ni", "quadrupole_coupling_size_MHz": 10.7, "highest_NQR_line_MHz": 5.33}, "Si": {"Vzz_1e21_V_per_m2": -1.94, "asymmetry": 0.36}}}, "structure": {"cell": {"a": 6.181, "c": 4.062}, "sites": [["Hf", "4g", 0.1722, 0.6722, 0], ["Ni", "2b", 0, 0, 0.5], ["Si", "4h", 0.3654, 0.8654, 0.5]], "relaxed_in": "r²SCAN", "starting_structure": "a calculated one from the Alexandria database"}, "ground_state": {"method": "r²SCAN", "program": "our DFT code", "energy_above_hull_meV_per_atom": 115, "magnetic_order": "none"}, "notes_on_the_results": {"notes": ["At Ni and Si, a coarser mesh of k-points may change the gradient by up to a quarter, or by 0.04 × 10²¹ V/m² where it is small.", "The remaining notes are on the crystal's structure and ground state.", "The crystal lies 115 meV per atom above another structure of this formula, one from Alexandria in space group C2/m."]}, "run_times": {"this_property": ["Our DFT code, r²SCAN single point with electric field gradients, 2 runs (10 atoms): 27 s (1,296 k-points) and 36 s (2,560 k-points) on 16 vCPUs (Intel Xeon)."]}}